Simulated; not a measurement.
{"formula": "Hf7SiO16", "space_group": "P-1", "property": "electric field gradients and quadrupole couplings", "method": {"name": "r²SCAN", "program": "dft", "known_error": "In our tests on 74 crystals, 83 quadrupole couplings of various elements lay typically 10% from the measured ones, and within 25% four times in five, though small ones can be far off."}, "notes": ["The gradients are for atoms at rest. Vzz is the tensor's principal value of largest size. A coupling is the size of eQVzz/h, for the isotope's tabulated quadrupole moment Q (Stone, IAEA, INDC(NDS)-0833, 2021). A site's number counts its element's sites in the structure's order.", "Spin–orbit coupling is left out, which can move the gradients at and beside Hf. In our tests it moved some heavy elements' by next to nothing, and Bi's in Bi₂Se₃ by over half.", "The remaining notes are on the crystal's structure and ground state.", "The gap in r²SCAN is typically 20 to 30% too narrow, by our tests."], "caution": "Some of these results are doubtful; see the notes after them.", "structure": {"cell": {"a": 6.778, "b": 7.879, "c": 10.13, "alpha": 91.28, "beta": 91.38, "gamma": 93.54}, "sites": [["Hf", "2i", -0.0001, 0.2681, 0.2424], ["Hf", "2i", 0.0047, 0.7237, 0.2646], ["Hf", "2i", 0.2452, 0.0355, 0.5164], ["Hf", "2i", 0.2501, 0.0372, 0.031], ["Hf", "2i", 0.255, 0.4814, 0.4837], ["Hf", "2i", 0.2563, 0.4997, 0.9712], ["Hf", "2i", 0.4882, 0.7804, 0.2237], ["Si", "2i", 0.4589, 0.7764, 0.7185], ["O", "2i", 0.0316, 0.9142, 0.8969], ["O", "2i", 0.0339, 0.9264, 0.3871], ["O", "2i", 0.0413, 0.4956, 0.6264], ["O", "2i", 0.0408, 0.4816, 0.1231], ["O", "2i", 0.1595, 0.2502, 0.4117], ["O", "2i", 0.2038, 0.2567, 0.895], ["O", "2i", 0.21, 0.8193, 0.1338], ["O", "2i", 0.2302, 0.8334, 0.6469], ["O", "2i", 0.2852, 0.6742, 0.3538], ["O", "2i", 0.2943, 0.254, 0.6405], ["O", "2i", 0.3035, 0.6758, 0.8326], ["O", "2i", 0.3225, 0.2264, 0.1828], ["O", "2i", 0.4518, 1.0078, 0.881], ["O", "2i", 0.4581, 0.0313, 0.3698], ["O", "2i", 0.4688, 0.5764, 0.1047], ["O", "2i", 0.4824, 0.6113, 0.6058]], "relaxed_in": "r²SCAN", "starting_structure": "a calculated one from the Open Quantum Materials Database"}, "values": {"sites": {"Hf1": {"Vzz_1e21_V_per_m2": -27.5, "asymmetry": 0.56, "isotope": "177Hf", "quadrupole_coupling_size_MHz": 2241, "highest_NQR_line_MHz": 465}, "Hf2": {"Vzz_1e21_V_per_m2": 14.3, "asymmetry": 0.38, "isotope": "177Hf", "quadrupole_coupling_size_MHz": 1162, "highest_NQR_line_MHz": 245}, "Hf3": {"Vzz_1e21_V_per_m2": -17.1, "asymmetry": 0.28, "isotope": "177Hf", "quadrupole_coupling_size_MHz": 1391, "highest_NQR_line_MHz": 296}, "Hf4": {"Vzz_1e21_V_per_m2": -15.6, "asymmetry": 0.88, "isotope": "177Hf", "quadrupole_coupling_size_MHz": 1272, "highest_NQR_line_MHz": 250}, "Hf5": {"Vzz_1e21_V_per_m2": 24.4, "asymmetry": 0.98, "isotope": "177Hf", "quadrupole_coupling_size_MHz": 1991, "highest_NQR_line_MHz": 383}, "Hf6": {"Vzz_1e21_V_per_m2": 29.1, "asymmetry": 0.83, "isotope": "177Hf", "quadrupole_coupling_size_MHz": 2372, "highest_NQR_line_MHz": 471}, "Hf7": {"Vzz_1e21_V_per_m2": 28.9, "asymmetry": 0.56, "isotope": "177Hf", "quadrupole_coupling_size_MHz": 2353, "highest_NQR_line_MHz": 488}, "Si": {"Vzz_1e21_V_per_m2": 2.93, "asymmetry": 0.7}, "O1": {"Vzz_1e21_V_per_m2": 1.61, "asymmetry": 0.86, "Vzz_axis": "at 52° to its shortest bond (to Hf)", "isotope": "17O", "quadrupole_coupling_size_MHz": 0.996, "highest_NQR_line_MHz": 0.27}, "O2": {"Vzz_1e21_V_per_m2": -1.81, "asymmetry": 0.88, "Vzz_axis": "at 65° to its shortest bond (to Hf)", "isotope": "17O", "quadrupole_coupling_size_MHz": 1.12, "highest_NQR_line_MHz": 0.302}, "O3": {"Vzz_1e21_V_per_m2": -0.93, "asymmetry": 0.57, "Vzz_axis": "at 74° to its shortest bond (to Hf)", "isotope": "17O", "quadrupole_coupling_size_MHz": 0.573, "highest_NQR_line_MHz": 0.163}, "O4": {"Vzz_1e21_V_per_m2": -1.28, "asymmetry": 0.36, "Vzz_axis": "at 44° to its shortest bond (to Hf)", "isotope": "17O", "quadrupole_coupling_size_MHz": 0.794, "highest_NQR_line_MHz": 0.232}, "O5": {"Vzz_1e21_V_per_m2": -3.4, "asymmetry": 0.57, "Vzz_axis": "at 80° to its shortest bond (to Hf)", "isotope": "17O", "quadrupole_coupling_size_MHz": 2.11, "highest_NQR_line_MHz": 0.598}, "O6": {"Vzz_1e21_V_per_m2": -2.32, "asymmetry": 0.83, "Vzz_axis": "at 87° to its shortest bond (to Hf)", "isotope": "17O", "quadrupole_coupling_size_MHz": 1.43, "highest_NQR_line_MHz": 0.39}, "O7": {"Vzz_1e21_V_per_m2": -1.64, "asymmetry": 0.63, "Vzz_axis": "at 73° to its shortest bond (to Hf)", "isotope": "17O", "quadrupole_coupling_size_MHz": 1.01, "highest_NQR_line_MHz": 0.285}, "O8": {"Vzz_1e21_V_per_m2": 3.47, "asymmetry": 0.3, "Vzz_axis": "towards a neighbouring Si", "isotope": "17O", "quadrupole_coupling_size_MHz": 2.15, "highest_NQR_line_MHz": 0.633}, "O9": {"Vzz_1e21_V_per_m2": 1.54, "asymmetry": 0.43, "Vzz_axis": "towards a neighbouring Hf", "isotope": "17O", "quadrupole_coupling_size_MHz": 0.95, "highest_NQR_line_MHz": 0.276}, "O10": {"Vzz_1e21_V_per_m2": -2.23, "asymmetry": 0.5, "Vzz_axis": "at 14° to its shortest bond (to Hf)", "isotope": "17O", "quadrupole_coupling_size_MHz": 1.38, "highest_NQR_line_MHz": 0.397}, "O11": {"Vzz_1e21_V_per_m2": 6.42, "asymmetry": 0.23, "Vzz_axis": "towards a neighbouring Si", "isotope": "17O", "quadrupole_coupling_size_MHz": 3.98, "highest_NQR_line_MHz": 1.18}, "O12": {"Vzz_1e21_V_per_m2": 7.39, "asymmetry": 0.15, "Vzz_axis": "towards a neighbouring Si", "isotope": "17O", "quadrupole_coupling_size_MHz": 4.57, "highest_NQR_line_MHz": 1.37}, "O13": {"Vzz_1e21_V_per_m2": 1.15, "asymmetry": 0.8, "Vzz_axis": "at 59° to its shortest bond (to Hf)", "isotope": "17O", "quadrupole_coupling_size_MHz": 0.711, "highest_NQR_line_MHz": 0.194}, "O14": {"Vzz_1e21_V_per_m2": 5.05, "asymmetry": 0.53, "Vzz_axis": "at 15° to its shortest bond (to Si)", "isotope": "17O", "quadrupole_coupling_size_MHz": 3.12, "highest_NQR_line_MHz": 0.892}, "O15": {"Vzz_1e21_V_per_m2": -1.04, "asymmetry": 0.08, "Vzz_axis": "at 60° to its shortest bond (to Hf)", "isotope": "17O", "quadrupole_coupling_size_MHz": 0.644, "highest_NQR_line_MHz": 0.193}, "O16": {"Vzz_1e21_V_per_m2": 7.23, "asymmetry": 0.45, "Vzz_axis": "towards a neighbouring Si", "isotope": "17O", "quadrupole_coupling_size_MHz": 4.48, "highest_NQR_line_MHz": 1.3}}}, "ground_state": {"method": "r²SCAN", "program": "dft", "energy_above_hull_meV_per_atom": 97, "magnetic_order": "none"}, "notes_on_the_results": {"notes": ["By Löwdin's projections, O11's p orbital along the axis of Vzz holds 1.58 electrons, and the two across it 1.73 each on average; O12's p orbital along the axis of Vzz holds 1.58 electrons, and the two across it 1.75 each on average; O16's p orbital along the axis of Vzz holds 1.59 electrons, and the two across it 1.75 each on average. These counts move charge from anions to cations, so they compare only between sites with like neighbours, and to about 0.03 electron. In our tests an imbalance of under 0.2 electron followed the gradient poorly.", "Where the asymmetry is near 1, Vzz's sign and axis say little."]}, "run_times": {"this_property": ["r²SCAN single point with electric field gradients (48 atoms, 72 k-points): 47 s on 16 vCPUs (AMD EPYC).", "r²SCAN single point (48 atoms, 72 k-points): 63 s on 16 vCPUs (AMD EPYC).", "Together these used 29 vCPU-minutes."]}}